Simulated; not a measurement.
{"formula": "Zn2MoO4(SeO3)", "space_group": "P2_1", "property": "the band gap in LAK, TASK, mTASK or HLE17, semilocal stand-ins for a hybrid", "method": {"name": "a meta-GGA made for gaps, starting from the crystal as relaxed in r²SCAN", "program": "VASP 6.6.1", "settings": {"functional": "HLE17"}, "run_in": "HLE17", "in_general": "Each meta-GGA is self-consistent on the ground state's structure and magnetic order, without spin–orbit coupling. Against measured gaps, our mean signed errors for s–p semiconductors and for insulators over 4.5 eV were: TASK +0.1 and −0.5 eV, mTASK +0.4 and +0.5, LAK −0.2 and −2.4, HLE17 −0.3 and −1.7, and r²SCAN −0.6 and −2.5. All were low for oxides with empty d shells, and TASK averaged −0.7 in oxides and fluorides. VASP gives the levels, and our own scripts find the band edges. Any check in GPAW calls Libxc through a wrapper of our own for LAK and HLE17, and makes some of its PAW files afresh.", "caveats": ["HLE17's authors scaled its exchange and correlation empirically, partly to match semiconductors' measured band gaps, and this crystal may have been among those used."]}, "structure": {"cell": {"a": 5.146, "b": 8.321, "c": 7.228, "beta": 98.66}, "sites": [["Zn", "2a", 0.0345, 0, 0.2726], ["Zn", "2a", 0.4394, 0.1767, 0.9853], ["Mo", "2a", 0.4272, 0.665, 0.4836], ["Se", "2a", 0.0391, 0.8783, 0.8854], ["O", "2a", 0.1664, 0.3426, 0.9512], ["O", "2a", 0.2043, 0.6993, 0.8799], ["O", "2a", 0.2206, 0.514, 0.5517], ["O", "2a", 0.2522, 0.846, 0.4498], ["O", "2a", 0.2594, 0.9773, 0.0489], ["O", "2a", 0.2946, 0.1869, 0.338], ["O", "2a", 0.478, 0.109, 0.7327]], "relaxed_in": "r²SCAN", "starting_structure": "a measured one from the Crystallography Open Database"}, "values": {"band_gap_in_HLE17_in_eV": 4.02, "excess_of_the_least_direct_gap_over_the_band_gap_in_HLE17_in_eV": 0}, "notes_on_the_results": {"notes": ["Band gap in HLE17, by VASP, on the structure that r²SCAN gave: 4.02 eV, direct, at Γ.", "Band gap in r²SCAN itself, by our DFT code in the ground state: 4.16 eV, direct, at Γ."]}, "run_times": {"this_calculation": ["VASP, HLE17 ground state and band-edge search (22 atoms, 36 k-points): 14 min on 16 vCPUs (AMD EPYC)."]}}